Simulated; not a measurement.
{"formula": "TaWIr2", "space_group": "Pmmm", "property": "relaxed structure and formation energy", "method": {"name": "r²SCAN", "program": "dft", "known_error": "On alloys and other crystals with few anions or none in our tests, it missed measured formation enthalpies by 0.05 eV per atom and volumes by 1.5% on average. Its competing phases and elements may have used any of our builds. Put on one zero, their energies agreed within 0.13 meV per atom in nine of ten, but about one magnetic run in fifty ended in another state."}, "notes": ["A learned potential took the relaxation's first steps, and DFT finished it. No distortion of lower symmetry was looked for, except any that an order of spins or orbitals brings, so the crystal may be unstable against one.", "The values with spin–orbit coupling rest on a further run, with no atom moved. All the others leave it out.", "The hull is built from a list of measured and predicted phases of these elements, in the same method. Most of those were relaxed by a learned potential and then loosely by DFT, which in a few left the potential's cell as it was.", "In our tests the cohesive energies of 22 transition metals missed by 0.4 eV per atom on average, and a compound carries its elements' errors in proportion.", "The states at the Fermi level are averaged over about 0.1 eV.", "The formation energy is relative to bcc Ta, bcc W and fcc Ir.", "Our list of phases has no other structure of this formula, so none was compared."], "values": {"formation_energy_eV_per_atom": -0.47, "energy_above_hull_meV_per_atom": 73, "cohesive_energy_eV_per_atom": 8.01, "band_gap_eV": 0.0, "states_at_fermi_level_per_eV_per_atom": 0.6, "unenhanced_sommerfeld_coefficient_mJ_per_K2_per_mol_of_atoms": 1.42, "density_g_per_cm3": 20.28, "volume_Å3_per_atom": 15.34, "magnetic_order": "none", "formation_energy_with_spin_orbit_eV_per_atom": -0.466, "band_gap_with_spin_orbit_eV": 0.0, "states_at_fermi_level_with_spin_orbit_per_eV_per_atom": 0.62, "dimensions_of_bonding": 3, "is_polar": false, "nearest_neighbours_Å": {"Ir–Ir": 2.74, "W–Ir": 2.76, "Ta–Ir": 2.8}, "neighbours": {"Ta": "8 Ir at 2.80 Å, 2 W at 2.81 Å and 2 Ta at 2.81 Å [cuboctahedron]", "W": "8 Ir at 2.76 Å, 2 Ta at 2.81 Å and 2 W at 2.81 Å [cuboctahedron]", "Ir": "4 Ir (1 at 2.74, 2 at 2.81 and 1 at 2.87 Å), 4 W at 2.76 Å and 4 Ta at 2.80 Å [cuboctahedron]"}, "lowest_mixture_of_other_formulas": [{"formula": "TaIr2", "space_group": "I4_1/amd", "share_of_atoms": 0.75, "formation_energy_eV_per_atom": -0.723, "structure_is_from": "our own calculations"}, {"formula": "W", "share_of_atoms": 0.25}], "energy_above_that_mixture_meV_per_atom": 73}, "structure": {"cell": {"a": 2.807, "b": 3.894, "c": 5.612}, "sites": [["Ta", "1a", 0, 0, 0], ["W", "1c", 0, 0, 0.5], ["Ir", "2t", 0.5, 0.5, 0.2557]], "relaxed_in": "r²SCAN", "before_relaxation": {"source": "a calculated one from the Alexandria database", "space_group": "Pmmm", "cell": {"a": 2.829, "b": 3.91, "c": 5.648}, "sites": [["Ta", "1a", 0, 0, 0], ["W", "1c", 0, 0, 0.5], ["Ir", "2t", 0.5, 0.5, 0.2551]]}}, "notes_on_the_results": {"notes": ["No lower state came from starting with parallel or opposed spins."]}, "run_times": {"relaxation_and_ground_state": ["The learned potential PET-MAD, first guess at the structure, which DFT may not use (4 atoms): 14 s on 4 vCPUs (AMD EPYC).", "r²SCAN single point, 14 runs: from 7 s (4 atoms, 540 k-points, light settings) to 28 s (8 atoms, 280 k-points, spin-polarised, light settings) on 4 vCPUs (Intel Xeon), summing to 3.4 min.", "r²SCAN relaxation (4 atoms, 600 k-points, 5 steps): 16 s on 4 vCPUs (Intel Xeon).", "r²SCAN relaxation (4 atoms, 3,264 k-points, 5 steps): 28 s on 16 vCPUs (Intel Xeon).", "r²SCAN single point with band energies (4 atoms, 700 k-points, bands at 551 k-points): 22 s on 4 vCPUs (Intel Xeon).", "r²SCAN single point with density of states (4 atoms, 2,592 k-points): 36 s on 4 vCPUs (Intel Xeon).", "r²SCAN+SOC single point with density of states (4 atoms, 2,592 k-points): 30 s on 16 vCPUs (Intel Xeon).", "Together these used 35 vCPU-minutes."]}}